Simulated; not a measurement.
{"formula": "Ac2H2SeS", "space_group": "P-3m1", "property": "refractive index and optical absorption", "method": {"name": "r²SCAN by independent particles, moved to HSE06's gap, without excitons, local fields, phonons or spin–orbit coupling", "program": "dft", "known_error": "In our tests on 54 crystals with direct gaps over 1.2 eV, it missed the refractive index measured below the gap by 3% on average, while Abbe numbers were about a quarter too high, and absorption near the edge was often only half the measured."}, "notes": ["The onsets share the error of HSE06's gap. In our tests on 150 semiconductors to which it gave 1 to 4 eV, HSE06 missed the measured gap by 0.3 eV on average, and was up to about 1 eV too narrow in ionic ones.", "The remaining notes are on the crystal's structure and ground state.", "The gap in r²SCAN is typically 20 to 30% too narrow, by our tests."], "structure": {"cell": {"a": 4.267, "c": 8.074}, "sites": [["Ac", "2d", "1/3", "2/3", 0.2589], ["H", "2d", "1/3", "2/3", 0.7398], ["Se", "1a", 0, 0, 0], ["S", "1b", 0, 0, 0.5]], "relaxed_in": "r²SCAN", "starting_structure": "a calculated one from the Alexandria database"}, "values": {"refractive_index_at_long_wavelengths": 2.44, "electronic_permittivity": 5.95, "refractive_index_at_589_nm": 2.56, "refractive_index_at_589_nm_by_polarisation": {"across c": 2.57, "along c": 2.53}, "birefringence_at_long_wavelengths": 0.031, "birefringence_at_589_nm": 0.032, "abbe_number": 17, "onset_of_direct_absorption_at_1_per_μm_eV": 3.78, "onset_above_band_gap_eV": 0.51, "onset_of_direct_absorption_at_10_per_μm_eV": 4.15, "direct_absorption_at_589_nm_per_μm": 0, "efficiency_of_an_ideal_solar_cell_0.5_μm_thick_by_direct_absorption_percent": 0.5}, "ground_state": {"method": "r²SCAN", "program": "dft", "energy_above_hull_meV_per_atom": 1, "magnetic_order": "none"}, "notes_on_the_results": {"notes": ["Every transition is moved up by 0.37 eV, which makes the least direct gap 3.38 eV, as in HSE06. The band gap in HSE06 is 3.27 eV, and without phonons nothing is absorbed between the two.", "The transition across r²SCAN's least direct gap, at Γ, is weak: its Kane energy 2|p|²/m is 0.15 eV, as a mean over polarisations (0.00 across c and 0.46 along c). The first transition at that point whose mean Kane energy is 1 eV or more lies 0.41 eV higher.", "Direct absorption that is under 1 per μm, but can still matter in a thick piece, begins at the least direct gap of 3.38 eV.", "Some polarisation reaches 1 per μm at 3.63 eV, and at 3.81 eV all of them do, a spread of 0.18 eV. By axis, it is first reached at 3.81 eV across c and 3.63 eV along c.", "Up to 10 eV, the mean ε₂, smoothed by 0.1 eV, has peaks of 12 at 5.5 eV and 15 at 6.7 eV."]}, "run_times": {"this_property": ["HSE06 single point with band energies (6 atoms, 81 k-points, bands at 6 k-points): 12 s on 16 vCPUs (AMD EPYC).", "r²SCAN single point with independent-particle optics, 2 runs (6 atoms, 196 k-points): 12 s (1 k-point for the optics, 36 empty bands) and 4.2 min (49 empty bands, k·p interpolation between the k-points) on 4 vCPUs (Intel Xeon).", "Together these used 21 vCPU-minutes."]}}